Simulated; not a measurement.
{"step": "SiH2CH3* → CH3* + SiH2*", "face": "W(110)", "about": "Part of a network of reactions for the thermal atomic layer deposition of W on itself. The slab was cut from the crystal at rev-vdW-DF2's lattice (a = 3.172 Å), and is 6.7 Å thick, with its lowest 50% of atoms held. In rev-vdW-DF2's tests of this slab with Cl, CO and an adatom, a finer k-mesh than the energies' moved an energy of adsorption by up to 0.04 eV (2.1%), a wider cell (where the site was the same) by 0.010 eV (0.5%), and more held layers by 0.02 eV (0.8%), where the percentages are of those energies' mean size.", "method": "Plane-wave PAW DFT in our DFT code. rev-vdW-DF2 made the structures and vibrations, from starts that learned potentials proposed, and r²SCAN+rVV10, optB88-vdW and RPBE are single points on those structures. optB88-vdW is close kin to rev-vdW-DF2, so their agreement shows little, and RPBE has no dispersion, so it binds large fragments too weakly. A star marks what is adsorbed. Each fragment is alone in its cell on a clean face, where a film that grows is crowded and rough. Energies are electronic, with no zero-point energy unless they say so. The slab is W64, with its lowest 32 atoms held, in a cell of 1.14 nm² by 25 Å, with a dipole correction. Its k-mesh is 3×3 for structures and 3×3 for energies, which are extrapolated from a Gaussian smearing of 0.2 eV. Each energy had a search for lower electronic states. rev-vdW-DF2's also tested for a magnet, and the other methods have spin only where it found one. Wavenumbers are with the slab held still, so by the reduced mass the stretch of a bond to one of its atoms is too low, by up to about half where that atom is much the lighter. Reactants and products are each at their lowest found, and apart, from runs that aren't among those timed here. Atoms count as bonded within 1.22 times the sum of their covalent radii plus 0.1 Å, and hollows of different stacking aren't told apart.", "search": "The learned potential PET-MAD began 18 scans and 40 guesses with the bonds half made, and refined the lowest, which it also tried at 24 other places. Another learned potential climbed from 32 copies of the lowest tops. DFT tried 3 of the lowest paths, and a lower one may exist. Moves between sites and conformers are taken to be faster than the step. One calculator jumped between all these structures, which is the likely cause of any warning on its trajectory's energy.", "known_errors": ["Against 15 barriers of small molecules on Ru, Rh, Ir and NiAl, derived from measurements (three are those of functionals that match molecular beams, one of them RPBE), the mean absolute error was 0.41 eV (46% of the mean size) in rev-vdW-DF2, 0.50 (55%) in r²SCAN+rVV10, 0.35 (39%) in optB88-vdW and 0.16 (18%) in RPBE. On average rev-vdW-DF2 put the 7 from the gas 0.56 eV (77%) too low, the 5 splittings on the surface 0.29 eV (31%) too low and the 3 recombinations 0.28 eV (22%) too high. In rev-vdW-DF2, 29 differences between them of over 0.2 eV (0.87 on average) were 58% off, and 86% had the right sign. So rev-vdW-DF2 missed our pass mark (0.2 eV and 25%, with differences under 50% off and 85% right in sign). RPBE met it. Trends between faces are barely tested. No measured case had a halogen, a precursor or a large ligand, or was on Mo or a silicide.", "A random 162 steps were searched again on PET-MAD alone, about three times as hard and from another seed. In rev-vdW-DF2 its top was over 0.1 eV lower (about 14% of a typical barrier) in 24, and that much higher in 11. Only 10 of the lower ones were converged saddles that lead to the products, and those were at most 0.5 eV lower.", "As a test of the program alone, VASP made r²SCAN+rVV10 single points on the same structures for 1099 steps of smaller fragments without spin. Its barriers differed from our DFT code's by a mean 0.004 eV (0.6% of their mean size), and by at most 0.03."], "outcome": "The top is a saddle that was converged on DFT's forces, with a negative curvature along its mode. DFT relaxations from its two sides gave the structures before and after it. Those could stop at 0.05 eV/Å, so either may be a shelf and no true minimum.", "top_above_the_reactants_eV": {"rev-vdW-DF2": 1.05, "r²SCAN+rVV10": 1.12, "optB88-vdW": 1.05, "RPBE": 1.2, "range": "0.15 eV, 14% of their mean size (0.07 eV without RPBE)"}, "reaction_energy_eV": {"rev-vdW-DF2": 0.0, "r²SCAN+rVV10": -0.1, "optB88-vdW": 0.08, "RPBE": 0.25, "range": "0.35 eV, 326% of their mean size (0.18 eV without RPBE)", "signs": "differ"}, "rates": {"about": "By transition-state theory, at kT/h over the highest in free energy of the top and the two sides, with no tunnelling, diffusion or count of equivalent paths. Where two fragments meet, a constant is per site, and is to be multiplied by both coverages. The adsorbate's atoms vibrate harmonically on a rigid slab, with imaginary modes and those under 50 cm⁻¹ raised to that, which understates the entropy of what is loosely bound.", "°C": [200, 300, 400], "forward": {"rev-vdW-DF2_zero_point_change_to_the_top_eV": -0.03, "rev-vdW-DF2_prefactor_over_the_top_at_300_°C_per_s": "3.8e+12", "log10_rate_constant_per_s": {"rev-vdW-DF2": [1.7, 3.6, 5.0], "r²SCAN+rVV10": [0.9, 3.0, 4.5], "optB88-vdW": [1.8, 3.7, 5.0], "RPBE": [0.1, 2.3, 3.9], "range": [1.7, 1.4, 1.1], "range_without_RPBE": [0.9, 0.7, 0.5]}}, "backward": {"rev-vdW-DF2_zero_point_change_to_the_top_eV": 0.05, "rev-vdW-DF2_prefactor_over_the_top_at_300_°C_per_s": "5.0e+12", "log10_rate_constant_per_s": {"rev-vdW-DF2": [0.9, 3.0, 4.4], "r²SCAN+rVV10": [-0.9, 1.5, 3.2], "optB88-vdW": [1.8, 3.7, 5.1], "RPBE": [2.0, 3.9, 5.2], "range": [2.9, 2.4, 2.0], "range_without_RPBE": [2.7, 2.2, 1.9]}}}, "in_rev-vdW-DF2": {"apart": {"SiH2CH3*": "Si to 3 W; H to 1 W (×2)", "CH3*": "C to 3 W", "SiH2*": "Si to 4 W; H to 1 W"}, "along_the_path": {"before": {"eV_against_the_top_on_the_structures_mesh": -0.31, "parting_C1–Si5_Å": 1.93, "bonded": "Si to 3 W; H to 1 W"}, "top": {"eV_against_the_top_on_the_structures_mesh": 0.0, "parting_C1–Si5_Å": 2.35, "bonded": "C to 1 W; Si to 4 W; H to 1 W"}, "after": {"eV_against_the_top_on_the_structures_mesh": -0.81, "parting_C1–Si5_Å": 3.55, "bonded": "C to 2 W; H to 1 W (×2); Si to 4 W"}}, "at_the_top": {"bonds_to_the_slab_Å": {"C1–W(s)": [2.37], "Si5–W(s)": [2.48, 2.52, 2.62, 3.14], "H7–W(s)": [1.84]}, "own_bonds_Å": {"C1–H2": 1.1, "C1–H3": 1.1, "C1–H4": 1.1, "C1–Si5": 2.35, "Si5–H6": 1.49, "Si5–H7": 1.72}, "bader_charge_e": -0.55, "bader_charges_e": {"C1": -0.48, "H2": 0.02, "H3": 0.01, "H4": 0.02, "Si5": 1.02, "H6": -0.61, "H7": -0.53}, "work_function_eV": {"clean": 5.02, "with_it": 4.73}, "d_band_centre_of_the_bonded_atoms_when_clean_eV": 0.0, "largest_move_of_a_slab_atom_Å": 0.18, "wavenumbers_cm-1": "284i 120 144 185 232 325 345 409 489 573 692 697 1060 1163 1374 1380 1560 2132 2880 2949 3010", "structure_Å": "C1 0.00 0.00 2.52; H2 -0.60 -0.70 3.12; H3 0.20 0.91 3.11; H4 0.99 -0.47 2.41; Si5 -1.95 1.15 1.88; H6 -2.26 1.22 3.34; H7 -1.19 2.69 1.87; W(s) -0.31 0.03 0.17; W(s) -4.00 2.63 0.03; W(s) -3.11 0.02 0.00; W(s) -1.22 2.69 0.03"}}, "run_times": ["a search for a fragment's poses with the learned potential PET-MAD (71 atoms): 151 s on 16 vCPUs (Intel Xeon).", "a search for a step's saddles with the learned potential PET-MAD (71 atoms): 1,423 s on 16 vCPUs (AMD EPYC).", "rev-vdW-DF2 search for a saddle and its ends in our DFT code, with the learned potential PET-MAD choosing the steps (71 atoms): 1,613 s on 16 vCPUs (AMD EPYC).", "rev-vdW-DF2 relaxation of a slab in our DFT code (64 atoms): 78 s on 16 vCPUs (Intel Xeon).", "rev-vdW-DF2 single point on a slab in our DFT code, with a search for lower electronic states, 3 runs (64 to 71 atoms): 122 to 582 s each on 16 vCPUs (AMD EPYC, Intel Xeon).", "r²SCAN+rVV10 single point on a slab in our DFT code, with a search for lower electronic states, 2 runs (64 to 71 atoms): 151 to 216 s each on 16 vCPUs (AMD EPYC).", "optB88-vdW single point on a slab in our DFT code, with a search for lower electronic states, 2 runs (64 to 71 atoms): 45 to 137 s each on 16 vCPUs (AMD EPYC).", "RPBE single point on a slab in our DFT code, with a search for lower electronic states, 2 runs (64 to 71 atoms): 29 to 185 s each on 16 vCPUs (AMD EPYC, Intel Xeon).", "searches for saddles and their ends with a learned potential, and not DFT (71 atoms): 20 s on one shared H100.", "rev-vdW-DF2 force constants of an adsorbate by finite differences in our DFT code, 2 runs (71 atoms): 500 to 1,160 s each on 16 vCPUs (AMD EPYC, Intel Xeon)."]}